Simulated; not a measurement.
{"formula": "BaCu2O4", "space_group": "I4_1/a", "property": "effective masses", "method": {"name": "r²SCAN without spin–orbit coupling or phonons, as the bare bands' conductivity masses, averaged over each edge's carriers at 300 K", "program": "The DFT code and BoltzTraP2 26.3.1"}, "notes": ["A carrier's mass is the harmonic mean over directions.", "The distance to the next band is the least at one k-point, among the states within 0.1 eV of the edge.", "Coordinates of k are in the reciprocal axes of the conventional cell.", "The remaining notes are on the crystal's structure and ground state.", "In our tests on oxides and fluorides of Cu or Ag that is beyond divalent, the gap in r²SCAN was typically 45 to 65% narrower than HSE06's, which may itself be too wide."], "caution": "Some of these results are doubtful; see the notes after them.", "structure": {"origin_choice": 2, "cell": {"a": 6.27, "c": 9.456}, "sites": [["Ba", "4a", 0, 0.25, 0.125], ["Cu", "8d", 0, 0, 0.5], ["O", "16f", 0.1462, 0.0058, 0.6682]], "relaxed_in": "r²SCAN", "starting_structure": "a calculated one, made by putting other elements into a structure from the Materials Project or the Crystallography Open Database and relaxing it with the learned potential PET-OMat"}, "values": {"electron_mass_mₑ": 14, "electron_masses_by_direction_mₑ": {"in the ab plane": 14, "along c": 14}, "electron_density_of_states_mass_mₑ": 24, "effective_density_of_conduction_states_at_300_K_per_cm3": 2.9e+21, "conduction_bottom_at": "near k = (0.4, 0.27, 0)", "distance_to_the_next_conduction_band_eV": 0.0, "hole_mass_mₑ": 7.3, "hole_masses_by_direction_mₑ": {"in the ab plane": 7.5, "along c": 6.9}, "hole_density_of_states_mass_mₑ": 21, "effective_density_of_valence_states_at_300_K_per_cm3": 2.4e+21, "valence_top_at": "near k = (0.33, 0.57, 0)", "distance_to_the_next_valence_band_eV": 0.0}, "ground_state": {"method": "r²SCAN", "program": "dft", "energy_above_hull_meV_per_atom": 42, "magnetic_order": "none"}, "notes_on_the_results": {"notes": ["HSE06 puts the conduction bottom at Γ, so the electrons' masses may differ from these.", "HSE06 puts the valence top near k = (0.4, 0, 0), so the holes' masses may differ from these.", "The gap of these bands, 1.01 eV, is well under HSE06's with spin–orbit coupling, 2.23, but HSE06 can overstate the gaps of such compounds, so either may be the nearer.", "The remaining notes are on the crystal's structure and ground state.", "The crystal lies 42 meV per atom above another structure of this formula, one from our own calculations in space group Cmmm."], "on_the_method": {"known_error": "We have no test on bands as narrow as its electrons' and holes', whose masses depend strongly on the functional, and whose real carriers often hop as small polarons."}}, "run_times": {"this_property": ["r²SCAN single point with band energies, 3 runs (14 atoms, 4×4×4 k-mesh): from 8 s (bands at 2 k-points) to 17 s (bands at 54 k-points) on 4 vCPUs, summing to 37 s.", "r²SCAN single point with band energies, 4 runs (14 atoms, 4×4×4 k-mesh): from 15 s (bands at 258 k-points) to 21 s (bands at 320 k-points) on 16 vCPUs (AMD EPYC), summing to 69 s.", "BoltzTraP2, band interpolation and Boltzmann transport (14 atoms, 7 bands, 605 irreducible k-points): 33 s on 4 vCPUs (AMD EPYC).", "Together these used 23 vCPU-minutes."]}}